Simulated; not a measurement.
{"formula": "BaPtZn2Ga", "space_group": "Imm2", "property": "Bader charges", "method": {"name": "r²SCAN, with Bader's analysis of the density", "program": "our DFT code", "known_error": "In our tests on over 100 crystals, our DFT code's and VASP's mean charges of an element differed by 0.01 e in the median, and by about 0.3 e at most, in perchlorates, where our DFT code's match a calculation with all the electrons."}, "notes": ["Sites are numbered by element in the order of the structure's list, and are given only where an element's atoms differ by 0.05 e or more.", "A Bader charge is not an oxidation state: in a salt it's usually smaller, and in an alloy it also counts how the atoms share the space.", "Our own script averages the atoms' charges, and gives any maximum of the density on a bond between two like atoms of a non-metal or metalloid to those atoms.", "Electrons between the atoms, as in an electride, count as an atom's unless the density has a maximum there.", "The values leave out spin–orbit coupling."], "structure": {"cell": {"a": 4.407, "b": 4.544, "c": 10.742}, "sites": [["Ba", "2a", 0, 0, 0], ["Pt", "2a", 0, 0, 0.3738], ["Zn", "2a", 0, 0, 0.6171], ["Zn", "2b", 0, 0.5, 0.2547], ["Ga", "2b", 0, 0.5, 0.7541]], "relaxed_in": "r²SCAN", "starting_structure": "a calculated one from the Alexandria database"}, "values": {"mean_charges_e": {"Ba": 1.27, "Pt": -1.29, "Zn": -0.03, "Ga": 0.09}, "charges_of_unlike_sites_e": {"Zn1": -0.19, "Zn2": 0.12}, "mean_basin_volumes_Å3": {"Ba": 25.2, "Pt": 27.3, "Zn": 18.2, "Ga": 18.8}}, "ground_state": {"method": "r²SCAN", "program": "our DFT code", "energy_above_hull_meV_per_atom": 80, "magnetic_order": "none"}, "run_times": {"this_property": ["Our DFT code, r²SCAN single point with Bader charges (5 atoms, 864 k-points): 37 s on 4 vCPUs (AMD EPYC)."]}}